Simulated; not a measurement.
{"series": "Ions by the loss of OH from CrOₙ(OH), in the gas", "what_changes": "the number of O ligands, n", "about": "These values are gathered from the members' own records, and the series may have further members that aren't given here. A pair of members is compared in the methods that have both. The methods disagree on it if two put it in opposite orders, each by more than any stated margin, and it's otherwise too close to tell if one is within that margin. Signs are counted likewise. A percentage is null where the mean size is within the margin. Agreement between methods doesn't show that they're right.", "quantities": [{"quantity": "the threshold at 0 K of dissociative attachment, with the electron on what is lost, in eV", "methods_and_checks": ["A threshold is the least energy that an electron has to bring for the parts at rest, with no barrier or resonance calculated, and a negative one means that the step gives out energy. Single points in PySCF, in a triple-zeta basis with diffuse functions (quadruple zeta for CCSD(T)), on ωB97X-D3(BJ) structures, with a shared spin–orbit shift and, unless the value is vertical, zero-point energy. A member may never have been made. Each ion has the lowest form that any start reached. Other isomers weren't searched for, and may lie lower. Thresholds of attachment aren't checked against measurements."], "members": [{"member": "e⁻ + Cr(OH) → Cr + OH⁻", "ωB97M-V": 1.94, "PBE0-D3(BJ)": 1.89, "r²SCAN-D4": 2.0, "B2GP-PLYP-D3(BJ)": 1.81, "CCSD(T)": 1.98}, {"member": "e⁻ + CrO(OH) → CrO + OH⁻", "note": "In the reference determinant of B2GP-PLYP-D3(BJ), CrO is a mixture of spins (⟨S²⟩ is 6.56, against 6.00 for a pure quintet), which makes B2GP-PLYP-D3(BJ) less sure.", "ωB97M-V": 2.82, "PBE0-D3(BJ)": 2.8, "r²SCAN-D4": 2.95, "B2GP-PLYP-D3(BJ)": 3.27, "CCSD(T)": 3.05}, {"member": "e⁻ + CrO2(OH) → CrO2 + OH⁻", "note": "The double hybrid lies 1.20 eV outside the other functionals' range for this value. Either side may be wrong, as where one determinant describes a species badly. In the reference determinant of CCSD(T), CrO2(OH) is a mixture of spins (⟨S²⟩ is 1.05, against 0.75 for a pure doublet), which makes CCSD(T) and B2GP-PLYP-D3(BJ) less sure. Its own record has more doubts.", "ωB97M-V": 2.14, "PBE0-D3(BJ)": 2.25, "r²SCAN-D4": 2.77, "B2GP-PLYP-D3(BJ)": 0.94, "CCSD(T)": 2.44}], "agreement": {"margin": 0.05, "all methods": {"on_each_member's_sign": {"agree": 3, "disagree": 0}, "on_each_pair's_order": {"agree": 2, "disagree": 1}}, "PBE0-D3(BJ) against ωB97M-V": {"on_each_member's_sign": {"agree": 3, "disagree": 0}, "on_each_pair's_order": {"agree": 3, "disagree": 0}, "mean_difference": 0.0133, "mean_absolute_difference_as_percent_of_the_mean_size": 2.6, "mean_absolute_difference_in_changes_between_members_as_percent_of_their_mean_size": 18.2}, "r²SCAN-D4 against ωB97M-V": {"on_each_member's_sign": {"agree": 3, "disagree": 0}, "on_each_pair's_order": {"agree": 3, "disagree": 0}, "mean_difference": 0.273, "mean_absolute_difference_as_percent_of_the_mean_size": 11.9, "mean_absolute_difference_in_changes_between_members_as_percent_of_their_mean_size": 64.8}, "B2GP-PLYP-D3(BJ) against ωB97M-V": {"on_each_member's_sign": {"agree": 3, "disagree": 0}, "on_each_pair's_order": {"agree": 2, "disagree": 1}, "mean_difference": -0.293, "mean_absolute_difference_as_percent_of_the_mean_size": 25.8, "mean_absolute_difference_in_changes_between_members_as_percent_of_their_mean_size": 187.5}, "CCSD(T) against ωB97M-V": {"on_each_member's_sign": {"agree": 3, "disagree": 0}, "on_each_pair's_order": {"agree": 3, "disagree": 0}, "mean_difference": 0.19, "mean_absolute_difference_as_percent_of_the_mean_size": 8.3, "mean_absolute_difference_in_changes_between_members_as_percent_of_their_mean_size": 29.5}}}, {"quantity": "the threshold at 0 K of dissociative ionisation, in eV", "methods_and_checks": ["A threshold is the least energy that an electron has to bring for the parts at rest, with no barrier or resonance calculated, and a negative one means that the step gives out energy. Single points in PySCF, in a triple-zeta basis with diffuse functions (quadruple zeta for CCSD(T)), on ωB97X-D3(BJ) structures, with a shared spin–orbit shift and, unless the value is vertical, zero-point energy. A member may never have been made. Each ion has the lowest form that any start reached. Other isomers weren't searched for, and may lie lower. The check that follows covers only the members that are marked as within it. On 16 measured thresholds of dissociative ionisation (of halomethanes, three hydrides and three carbonyls), ωB97M-V is off by a mean of 0.25 eV (2.1%), which passes the limit of 3% that was set beforehand, as do its trends."], "members": [{"member": "e⁻ + Cr(OH) → Cr⁺ + OH + 2 e⁻", "ωB97M-V": 10.41, "PBE0-D3(BJ)": 10.53, "r²SCAN-D4": 10.98, "B2GP-PLYP-D3(BJ)": 10.31, "CCSD(T)": 10.54}, {"member": "e⁻ + CrO(OH) → CrO⁺ + OH + 2 e⁻", "note": "ωB97M-V is 0.40 eV from CCSD(T) for this value, so the main value is unsure. In the reference determinant of CCSD(T), CrO⁺ is a mixture of spins (⟨S²⟩ is 4.21, against 3.75 for a pure quartet), which makes CCSD(T) and B2GP-PLYP-D3(BJ) less sure.", "ωB97M-V": 12.54, "PBE0-D3(BJ)": 12.61, "r²SCAN-D4": 12.98, "B2GP-PLYP-D3(BJ)": 13.23, "CCSD(T)": 12.94}, {"member": "e⁻ + CrO2(OH) → CrO2⁺ + OH + 2 e⁻", "note": "The double hybrid lies 2.35 eV outside the other functionals' range for this value. Either side may be wrong, as where one determinant describes a species badly. In the reference determinant of CCSD(T), CrO2(OH) is a mixture of spins (⟨S²⟩ is 1.05, against 0.75 for a pure doublet), which makes CCSD(T) and B2GP-PLYP-D3(BJ) less sure.", "ωB97M-V": 13.71, "PBE0-D3(BJ)": 13.72, "r²SCAN-D4": 13.88, "B2GP-PLYP-D3(BJ)": 11.36, "CCSD(T)": 13.6}], "agreement": {"margin": 0.05, "all methods": {"on_each_member's_sign": {"agree": 3, "disagree": 0}, "on_each_pair's_order": {"agree": 2, "disagree": 1}}, "PBE0-D3(BJ) against ωB97M-V": {"on_each_member's_sign": {"agree": 3, "disagree": 0}, "on_each_pair's_order": {"agree": 3, "disagree": 0}, "mean_difference": 0.0667, "mean_absolute_difference_as_percent_of_the_mean_size": 0.5, "mean_absolute_difference_in_changes_between_members_as_percent_of_their_mean_size": 3.3}, "r²SCAN-D4 against ωB97M-V": {"on_each_member's_sign": {"agree": 3, "disagree": 0}, "on_each_pair's_order": {"agree": 3, "disagree": 0}, "mean_difference": 0.393, "mean_absolute_difference_as_percent_of_the_mean_size": 3.2, "mean_absolute_difference_in_changes_between_members_as_percent_of_their_mean_size": 12.1}, "B2GP-PLYP-D3(BJ) against ωB97M-V": {"on_each_member's_sign": {"agree": 3, "disagree": 0}, "on_each_pair's_order": {"agree": 2, "disagree": 1}, "mean_difference": -0.587, "mean_absolute_difference_as_percent_of_the_mean_size": 8.6, "mean_absolute_difference_in_changes_between_members_as_percent_of_their_mean_size": 92.1}, "CCSD(T) against ωB97M-V": {"on_each_member's_sign": {"agree": 3, "disagree": 0}, "on_each_pair's_order": {"agree": 3, "disagree": 0}, "mean_difference": 0.14, "mean_absolute_difference_as_percent_of_the_mean_size": 1.7, "mean_absolute_difference_in_changes_between_members_as_percent_of_their_mean_size": 15.5}}}, {"quantity": "the threshold at 0 K of dissociative attachment, with the electron on what remains, in eV", "methods_and_checks": ["A threshold is the least energy that an electron has to bring for the parts at rest, with no barrier or resonance calculated, and a negative one means that the step gives out energy. Single points in PySCF, in a triple-zeta basis with diffuse functions (quadruple zeta for CCSD(T)), on ωB97X-D3(BJ) structures, with a shared spin–orbit shift and, unless the value is vertical, zero-point energy. A member may never have been made. Each ion has the lowest form that any start reached. Other isomers weren't searched for, and may lie lower. Thresholds of attachment aren't checked against measurements."], "members": [{"member": "e⁻ + Cr(OH) → Cr⁻ + OH", "ωB97M-V": 3.09, "PBE0-D3(BJ)": 3.15, "r²SCAN-D4": 3.29, "B2GP-PLYP-D3(BJ)": 3.08, "CCSD(T)": 3.13}, {"member": "e⁻ + CrO(OH) → CrO⁻ + OH", "note": "The methods disagree on the spin of CrO⁻: the quartet is lower in ωB97M-V, by up to 0.02 eV. The relaxed CrO⁻ is taken as the sextet in every method.", "ωB97M-V": 3.36, "PBE0-D3(BJ)": 3.22, "r²SCAN-D4": 3.31, "B2GP-PLYP-D3(BJ)": 3.52, "CCSD(T)": 3.68}, {"member": "e⁻ + CrO2(OH) → CrO2⁻ + OH", "note": "ωB97M-V is 0.43 eV from CCSD(T) for this value, so the main value is unsure. CCSD(T) is unsure, since its triples move it by 0.87 eV for this value. Its own record has more doubts.", "ωB97M-V": 1.35, "PBE0-D3(BJ)": 1.32, "r²SCAN-D4": 1.87, "B2GP-PLYP-D3(BJ)": 0.49, "CCSD(T)": 1.79}], "agreement": {"margin": 0.05, "all methods": {"on_each_member's_sign": {"agree": 3, "disagree": 0}, "on_each_pair's_order": {"agree": 2, "disagree": 0, "too_close_to_tell": 1}}, "PBE0-D3(BJ) against ωB97M-V": {"on_each_member's_sign": {"agree": 3, "disagree": 0}, "on_each_pair's_order": {"agree": 3, "disagree": 0}, "mean_difference": -0.0367, "mean_absolute_difference_as_percent_of_the_mean_size": 2.9, "mean_absolute_difference_in_changes_between_members_as_percent_of_their_mean_size": 10.0}, "r²SCAN-D4 against ωB97M-V": {"on_each_member's_sign": {"agree": 3, "disagree": 0}, "on_each_pair's_order": {"agree": 2, "disagree": 0, "too_close_to_tell": 1}, "mean_difference": 0.223, "mean_absolute_difference_as_percent_of_the_mean_size": 9.9, "mean_absolute_difference_in_changes_between_members_as_percent_of_their_mean_size": 28.4}, "B2GP-PLYP-D3(BJ) against ωB97M-V": {"on_each_member's_sign": {"agree": 3, "disagree": 0}, "on_each_pair's_order": {"agree": 3, "disagree": 0}, "mean_difference": -0.237, "mean_absolute_difference_as_percent_of_the_mean_size": 13.2, "mean_absolute_difference_in_changes_between_members_as_percent_of_their_mean_size": 50.7}, "CCSD(T) against ωB97M-V": {"on_each_member's_sign": {"agree": 3, "disagree": 0}, "on_each_pair's_order": {"agree": 3, "disagree": 0}, "mean_difference": 0.267, "mean_absolute_difference_as_percent_of_the_mean_size": 10.3, "mean_absolute_difference_in_changes_between_members_as_percent_of_their_mean_size": 19.9}}}]}